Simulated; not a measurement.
{"property": "adsorption energy", "adsorbate": "PH3", "adsorbate_name": "phosphine", "adsorbate_formula": "H3P", "surface": "a free monolayer of WS₂", "series": ["Adsorption of the hydrides of Si, P, S and Cl on a free monolayer of WS₂, changing the element", "Adsorption of PH3 on layered materials, changing the material"], "definition": "The energy of the slab with one adsorbate, less those of the relaxed clean slab and the free adsorbate, so that a negative one means binding. It has no zero-point, thermal or spin–orbit term.", "method": "Plane-wave PAW DFT, with a dipole correction and Gaussian smearing of 0.01 eV, extrapolated to none. r²SCAN+rVV10 relaxed the slabs at a cutoff of 570 eV with a shifted 2×2 mesh. rev-vdW-DF2, RPBE-D3, HSE06-D3 and ωB97M-V are self-consistent single points on those structures, at 510 eV (570 for ωB97M-V). D3 is the dftd3 library's, with zero damping for RPBE and Becke–Johnson damping for HSE06. The free adsorbate is in a box, at Γ. The DFT code's cutoffs are the middle of a smooth edge, and its single points have its search for lower electronic states. The slab's runs have no spin, and that with the adsorbate was tested for a magnetic state.", "slab": "The sheet has the bulk crystal's lattice, and one atom is held so that it can't drift. Its cell has 32 S and 16 W, and one adsorbate on one side, which is 0.72 per nm².", "search": "The learned potential PET-MAD with D3 proposed poses from 80 starts and 48 further moves. DFT took a few steps in 10 trials, and went on to relax 4. The search was for the whole molecule, and didn't look for its reactions, whose products may lie much lower. Starts were put in contact, so a barrier may lie between the gas and a structure here.", "known_errors": "Against 9 measured energies of hydrocarbons, N₂ and CO on graphite or graphene, r²SCAN+rVV10 passed our check. It missed them by 0.01 eV on average (3% of their mean), and changes between like cases by 0.02 eV (7%). The other methods' errors in the energies were 6% in rev-vdW-DF2 and 6% in RPBE-D3. None of those adsorbates had P, so this case counts as unchecked. In 76 adsorptions of molecules on silicon and, less often, its oxide and nitride, mostly weak ones, the mean differences from our values corrected to CCSD(T) were 8% (0.05 eV) for r²SCAN+rVV10, 10% for rev-vdW-DF2, 12% for ωB97M-V, 15% for RPBE-D3 and 17% for HSE06-D3. In 70 random cases, two searches that were at least as thorough as this one differed by over 0.05 eV in five (by up to 1.2 eV, or about 50%), and in a sixth only one of them found a minimum with the molecule whole. So a lower structure is missed in a few per cent or more. In 25 cases, 1.3 to 2 times the area moved the energy by 0.02 eV on average (1%), and 0.19 at most. In 27 cases on nine crystalline faces, a slab half as thick again moved it by 0.01 eV on average (1%) and 0.08 at most, but on rutile TiO₂(110) the thickness moved it by up to 0.3 eV (12%).", "adsorption_energy_eV": {"r²SCAN+rVV10": -0.17, "rev-vdW-DF2": -0.18, "RPBE-D3": -0.21, "HSE06-D3": -0.3, "ωB97M-V": -0.22}, "agreement": "The 5 functionals agree on the sign. They span 0.13 eV, or 76% of r²SCAN+rVV10's value.", "in_r²SCAN+rVV10": {"geometry": {"about": "A bond here is a distance within 0.4 Å of the sum of two covalent radii, or 0.3 Å with H.", "binding": "No atom of it is within bonding distance of the surface, and it has no ordinary hydrogen bond.", "pair_that_comes_nearest_to_a_bond_ang": {"adsorbate P to surface S": 3.48}, "height_of_its_lowest_P_over_the_outermost_S_ang": 3.28, "its_most_changed_bonds_free_and_adsorbed_ang": {"P–H": [[1.419, 1.421], [1.419, 1.42], [1.419, 1.419]]}, "largest_move_in_the_slab_but_for_H_ang": {"S": 0.01}, "shortest_distance_to_its_periodic_images_ang": 11.0}, "parts_of_the_energy_eV": {"straining_the_slab": 0.0, "straining_the_adsorbate": 0.0, "joining_the_two_in_those_shapes": -0.17}, "rVV10's_term_within_the_whole_eV": -0.12, "bader_charges_e": {"net_on_the_adsorbate's_atoms": 0.01}, "dipole_of_the_free_adsorbate_debye": 0.64, "shift_of_the_vacuum_level_on_adsorption_eV": -0.09, "vibrations": {"about": "Harmonic and unscaled. The slab is fixed. Modes against the surface are rough, and those under 100 cm⁻¹ aren't listed.", "free_per_cm": [2404, 2403, 2392, 1132, 1132, 1000], "adsorbed_per_cm": [2400, 2393, 2380, 1126, 1122, 993, 165, 148], "change_of_zero_point_energy_on_adsorption_eV": 0.03}, "structure": {"about": "In Å, from the slab's nearest atom, with z along the outward normal.", "cell_ang": [[12.682, 0.0, 0.0], [-6.341, 10.983, 0.0], [0.0, 0.0, 20.0]], "adsorbate": ["P -0.22 1.13 3.29", "H -0.63 1.18 4.65", "H -1.52 0.74 2.84", "H 0.22 -0.22 3.39"], "nearest_atoms_of_the_slab": ["S 0.00 0.00 0.00", "S -3.17 0.00 0.01", "S -1.59 2.75 0.00", "S 1.59 2.75 0.01", "W -1.59 0.92 -1.56", "S 1.58 -2.74 0.00", "S 3.17 0.00 0.01", "S -1.58 -2.74 0.00", "S -4.76 2.75 0.01", "W 1.58 0.92 -1.56"]}}, "orbital_levels_from_the_vacuum_eV": {"about": "A thin slab's edges differ from a thick crystal's, and may be those of either face. An empty level within 1.2 eV of the vacuum is left out.", "r²SCAN+rVV10": {"clean_slab_over_the_whole_zone": {"highest_filled": -5.95, "lowest_empty": -3.98}, "free_adsorbate": {"highest_filled": -6.95}, "clean_slab_on_the_mesh": {"highest_filled": -6.01, "lowest_empty": -3.9}, "with_the_adsorbate_on_the_mesh": {"highest_filled": -5.91, "lowest_empty": -3.81, "shares_of_those_on_the_adsorbate": [0.01, 0.0]}}, "HSE06": {"clean_slab_over_the_whole_zone": {"highest_filled": -6.12, "lowest_empty": -3.79}, "free_adsorbate": {"highest_filled": -7.51}, "clean_slab_on_the_mesh": {"highest_filled": -6.19, "lowest_empty": -3.69}, "with_the_adsorbate_on_the_mesh": {"highest_filled": -6.11, "lowest_empty": -3.62, "shares_of_those_on_the_adsorbate": [0.0, 0.0]}}}, "runs_below": "They are those on the slab with its adsorbate, and any that ran out of memory. The references' had like inputs, and are left out with their warnings. The first steps were stopped after six on purpose, which the DFT code can call a failure.", "run_times": ["search for poses with the learned potential PET-MAD-S 1.6.0 and D3 (52 atoms): 239 s on 16 vCPUs (Intel Xeon).", "r²SCAN+rVV10 first steps from several poses in the DFT code, 3 runs (52 atoms): 132 to 330 s each on 8 vCPUs (AMD EPYC).", "r²SCAN+rVV10 relaxation, 3 runs (52 atoms): 35 to 40 s each on 8 vCPUs (AMD EPYC).", "r²SCAN+rVV10 forces at displaced structures, for vibrations, in the DFT code (52 atoms): 668 s on 8 vCPUs (AMD EPYC).", "r²SCAN+rVV10 single point, 2 runs (52 atoms): 163 to 204 s each on 8 vCPUs (AMD EPYC).", "rev-vdW-DF2 and RPBE single points (52 atoms): 43 s on 8 vCPUs (AMD EPYC).", "HSE06 single point (52 atoms): 15 s on one H200.", "ωB97M-V single point (52 atoms): 36 s on one H200."]}